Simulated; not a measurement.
{"title": "On fluorinated β-Ga₂O₃(010), with 11.6 F per nm², one Ga atom takes 2 HCOO in exchange for the surface's halide", "sort": "ligand exchange", "process": "A model of a step in thermal atomic layer etching. Materials and reagents are varied systematically, so this pair needn't be a known or workable etch.", "surface": "fluorinated β-Ga₂O₃(010), with 11.6 F per nm². The reacting atom is one of the top Ga atoms, chosen for its bonds to F. It starts with 3 F and 2 O as neighbours, of which no F is terminal.", "notation": "Each energy is that of its equation's right side less the left, so it's negative where energy is released. What isn't in square brackets is a gas.", "series": [{"series": "On fluorides and fluorinated surfaces, a metal atom takes 2 HCOO in exchange for the surface's halide", "what_changes": "the surface", "here": "fluorinated β-Ga₂O₃(010), with 11.6 F per nm²"}, {"series": "On fluorinated β-Ga₂O₃(010), with 11.6 F per nm², one Ga atom takes 2 of an anionic ligand in exchange for the surface's halide", "what_changes": "the ligand", "here": "HCOO"}, {"series": "On fluorinated β-Ga₂O₃(010), with 11.6 F per nm², one Ga atom takes one HCOO after another", "what_changes": "their number", "here": 2}], "method": {"slab": "The slab was cut from the bulk crystal, with 6 planes, of which the lowest 2 are held. Some of the top layer's O were each exchanged for two F, at places that were sought with the learned potential PET-MAD and ranked in r²SCAN+rVV10. Its back has the same ending, which is held too. For this record DFT relaxed all but the 48 held atoms of the slab's 136 (Ga₄₈O₅₆F₃₂), in a periodic cell of 11.59 by 12.21 Å at 104° (1.37 nm²) that is 30 Å high.", "dft": "Plane-wave PAW DFT in our DFT code, with a cutoff of 570 eV (around which the plane waves fade out), the Γ point alone, Gaussian smearing of 0.02 eV and a dipole correction. Each gas is one molecule in a box, at the same cutoff. Structures were converged on r²SCAN+rVV10's own forces, to 0.03 eV/Å unless a doubt says otherwise, by our optimiser, in which a learned potential only chooses the next point. Each energy is then a single point with a search for lower electronic states, magnetic ones included. The values in HSE06-D3(BJ), rev-vdW-DF2, RPBE and ωB97M-V are such single points on r²SCAN+rVV10's structures, and not those methods' own minima or saddles. RPBE has no dispersion term, so can put a state that dispersion binds, as it does a large adsorbed molecule, far too high.", "search": "Each changed surface was searched with the potential PET-MAD-S 1.6, learned from r²SCAN without spin, with D3(BJ) added, in 144 to 624 relaxations from random starts, short hot dynamics, ligands placed anew and hops of anions. Only forms in which every ligand is whole and bonded to the reacting atom, and no other metal atom has moved by over 1.6 Å, were counted. Those counts include a deeper search, from new starts and with more moves of anions, for the surface with 2 HCOO on its Ga atom and 2 F fewer and the surface without its Ga atom and 3 F. The vacancy was also searched without the limit on moves. Molecules' shapes and spins were searched with the learned potential OrbMol-v2. DFT relaxed the lowest one or few of each, and its own lowest is given. A lower form may exist."}, "known_errors": ["This sort missed our check against the temperatures at which chlorosilanes and TiCl₄ begin to etch fluoride powders, which tests only an order. Over 17 cases, the energy of an atom's whole removal from one flat face in r²SCAN+rVV10 put 28 of 38 like pairs (74%) in the measured order, where the mark was 75% and chance gives 50%. Those cases rest on seven slabs, and no other ligand or sort of surface was tested.", "A search with twice the effort and another seed led DFT to a form of one of the changed surfaces over 0.1 eV lower in 11 of 46 repeated cases (by up to 1.33 eV). Those repeats were made without any deeper search. On halides, slabs with 1.5 to 2.1 times the atoms changed 12 cases' energies by 0.076 eV on average (2.1% of their mean size), and by at most 0.22. VASP, on the same structures and where it found the same total moments, changed 26 cases' energies by 0.035 eV on average (1.3% of their mean size), and by at most 0.18. A finer k-mesh changed 24 cases' energies by 0.007 eV on average (0.2% of their mean size), and by at most 0.08.", "With two or more ligands on the atom, one search alone can miss a far lower form. ", "Molecules and crystals passed our check of the changes between like cases, against measured or tabulated enthalpies, which include the vibrations that these energies lack. r²SCAN+rVV10's mean errors, with their shares of the enthalpies' mean size, were 0.17 eV (5%) for 19 sublimations of halides, 0.10 eV (9%) for 13 gaseous dimers and adducts, 0.31 eV (33%) for 9 gas reactions that each exchange two to four F for Cl (half of it from InF₃ alone) and 0.33 eV (35%) for 4 reactions that form gaseous acetylacetonates. In the first two groups its values mostly lie above the enthalpies. On r²SCAN+rVV10's structures the four shares were 4, 8, 50 and 52% in HSE06-D3(BJ); 11, 10, 39 and 46% in rev-vdW-DF2; 43, 42, 41 and 53% in RPBE; 4, 5, 35 and 24% in ωB97M-V.", "Energies are electronic ones, extrapolated to no smearing, with no zero-point, thermal or entropy terms and no spin–orbit coupling. They hold for this slab and coverage, and the slab's size wasn't varied for this case.", "These are differences between minima. No barrier was calculated, nor any decomposition of the ligands, and each gas is the one written molecule, though some would condense or form larger ones."], "values": [{"quantity": "energy to take up the last ligand from its acid", "definition": "[the surface with 1 HCOO on its Ga atom and 1 F fewer] + HCOOH → [the surface with 2 HCOO on its Ga atom and 2 F fewer] + HF", "eV": {"r²SCAN+rVV10": -0.5, "HSE06-D3(BJ)": -0.48, "rev-vdW-DF2": -0.37, "RPBE": 0.08, "ωB97M-V": -0.5}, "agreement": "The 4 methods with dispersion agree on the sign, and span 0.13 eV, or 26% of r²SCAN+rVV10's value. RPBE, without dispersion, has the opposite sign to r²SCAN+rVV10."}, {"quantity": "energy for the atom to leave with its ligands", "definition": "[the surface with 2 HCOO on its Ga atom and 2 F fewer] → [the surface without its Ga atom and 3 F] + GaF(HCOO)₂", "eV": {"r²SCAN+rVV10": 5.92, "HSE06-D3(BJ)": 5.33, "rev-vdW-DF2": 4.78, "RPBE": 2.39, "ωB97M-V": 5.91}, "agreement": "The 4 methods with dispersion agree on the sign, and span 1.14 eV, or 19% of r²SCAN+rVV10's value. RPBE, without dispersion, has the same sign as r²SCAN+rVV10."}, {"quantity": "energy for the atom to leave as its plain halide", "definition": "[the starting surface] → [the surface without its Ga atom and 3 F] + GaF₃", "eV": {"r²SCAN+rVV10": 4.97, "HSE06-D3(BJ)": 4.35, "rev-vdW-DF2": 3.98, "RPBE": 2.21, "ωB97M-V": 4.9}, "agreement": "The 4 methods with dispersion agree on the sign, and span 0.99 eV, or 20% of r²SCAN+rVV10's value. RPBE, without dispersion, has the same sign as r²SCAN+rVV10."}, {"quantity": "energy of the whole removal from this site", "definition": "[the starting surface] + 2 HCOOH → [the surface without its Ga atom and 3 F] + GaF(HCOO)₂ + 2 HF", "eV": {"r²SCAN+rVV10": 4.36, "HSE06-D3(BJ)": 3.82, "rev-vdW-DF2": 3.51, "RPBE": 1.99, "ωB97M-V": 4.34}, "agreement": "The 4 methods with dispersion agree on the sign, and span 0.85 eV, or 19% of r²SCAN+rVV10's value. RPBE, without dispersion, has the same sign as r²SCAN+rVV10."}, {"quantity": "energy of the vacancy's healing", "definition": "[the surface without its Ga atom and 3 F] → [the surface without its Ga atom and 3 F, with its other metal atoms free to change sites]", "eV": {"r²SCAN+rVV10": -1.22, "HSE06-D3(BJ)": -1.05, "rev-vdW-DF2": -0.94, "RPBE": -0.64, "ωB97M-V": -1.12}, "agreement": "The 4 methods with dispersion agree on the sign, and span 0.28 eV, or 23% of r²SCAN+rVV10's value. RPBE, without dispersion, has the same sign as r²SCAN+rVV10."}], "notes": ["The energies of leaving and removal are to the vacancy at the atom's own site. Adding the energy of healing gives them once its neighbours have moved."], "states": {"about": "All of these are r²SCAN+rVV10's, unless a key names another method. An atom's number is its place in the cell, and a bonded neighbour is any atom within about 1.3 times the sum of the covalent radii. A slab's gap and edges are those of the whole thin slab at its k-points, surface states and underside included, so they aren't the material's own. Where a molecule has no bound empty level, its LUMO is a state of its box. The dipole is the whole cell's, and is positive where its positive end is on top. Numbers differ from state to state. Positions are those of the reacting atom, its ligands and their bonded neighbours, or of the atoms around a vacancy, with the vacuum along +z.", "each": [{"state": "the starting surface", "formula": "Ga₄₈O₅₆F₃₂", "bonded_neighbours_Å": {"Ga125": "O102 1.85, O116 1.87, F109 1.93, F131 1.94, F129 1.98"}, "bonds_that_tie_it_to_the_surface_Å": {"Ga125": [1.85, 1.87, 1.93, 1.94, 1.98]}, "bader_charges_e": {"Ga125": 2.11}, "gap_eV": {"r²SCAN+rVV10": 3.34, "HSE06-D3(BJ)": 4.58}, "band_edges_from_the_vacuum_eV": {"r²SCAN+rVV10": {"highest_filled": -8.92, "lowest_empty": -5.59}, "HSE06-D3(BJ)": {"highest_filled": -9.83, "lowest_empty": -5.24}}, "dipole_e_Å": 0.0, "positions_Å": "O102 4.33 -0.01 13.62; F109 5.69 2.14 14.81; O116 2.88 2.11 14.84; Ga125 4.26 0.91 15.23; F129 5.79 0.00 16.08; F131 2.89 0.00 16.27"}, {"state": "the surface with 1 HCOO on its Ga atom and 1 F fewer", "formula": "Ga₄₈CHO₅₈F₃₁", "other_starts_relaxed_by_dft_lie_higher_by_eV": [0.28, 0.29, 0.39], "bonded_neighbours_Å": {"Ga124": "O102 1.91, O116 1.92, O136 1.95, F109 1.99, F130 1.99, F128 2.08"}, "bonds_that_tie_it_to_the_surface_Å": {"Ga124": [1.91, 1.92, 1.99, 1.99, 2.08]}, "ligands'_bonds_to_metal_atoms_Å": ["HCOO: O136–Ga124 1.95, O138–Ga118 1.88"], "rise_from_its_starting_place_Å": 0.16, "bader_charges_e": {"Ga124": 2.12, "O136": -1.23, "O138": -1.24, "sum over the ligands": -0.62}, "gap_eV": {"r²SCAN+rVV10": 3.38, "HSE06-D3(BJ)": 4.62}, "dipole_e_Å": 0.43}, {"state": "the surface with 2 HCOO on its Ga atom and 2 F fewer", "formula": "Ga₄₈C₂H₂O₆₀F₃₀", "other_starts_relaxed_by_dft_lie_higher_by_eV": [0.24, 0.24], "bonded_neighbours_Å": {"Ga124": "O116 1.87, O102 1.94, O141 1.95, O135 2.00, F129 1.99, F109 2.01"}, "bonds_that_tie_it_to_the_surface_Å": {"Ga124": [1.87, 1.94, 1.99, 2.01]}, "ligands'_bonds_to_metal_atoms_Å": ["HCOO: O135–Ga124 2.00, O137–Ga118 1.88", "HCOO: O139–Ga125 1.97, O141–Ga124 1.95, O141–Ga125 2.33"], "rise_from_its_starting_place_Å": 0.17, "bader_charges_e": {"Ga124": 2.11, "O135": -1.25, "O137": -1.24, "O139": -1.18, "O141": -1.27, "sum over the ligands": -1.25}, "gap_eV": {"r²SCAN+rVV10": 3.38, "HSE06-D3(BJ)": 4.63}, "band_edges_from_the_vacuum_eV": {"r²SCAN+rVV10": {"highest_filled": -7.96, "lowest_empty": -4.59}, "HSE06-D3(BJ)": {"highest_filled": -8.86, "lowest_empty": -4.23}}, "dipole_e_Å": 0.69, "positions_Å": "O102 4.28 0.09 13.75; F109 5.71 2.18 14.80; O116 2.73 2.18 14.85; Ga118 3.04 4.00 14.81; Ga124 4.14 1.09 15.41; Ga125 7.48 -1.06 15.35; F129 2.72 0.03 16.32; O135 4.29 2.12 17.11; C136 4.06 3.32 17.36; O137 3.65 4.22 16.57; H138 4.25 3.66 18.39; O139 6.82 -1.44 17.17; C140 5.80 -0.73 17.17; O141 5.58 0.01 16.16; H142 5.11 -0.74 18.02"}, {"state": "HCOOH", "formula": "CH₂O₂", "bonded_neighbours_Å": {"H1": "O2 0.97"}, "bader_charges_e": {"H1": 0.59, "O4": -1.21}}, {"state": "HF", "formula": "HF", "bonded_neighbours_Å": {"H1": "F2 0.92"}, "bader_charges_e": {"H1": 0.72, "F2": -0.72}}, {"state": "the surface without its Ga atom and 3 F", "formula": "Ga₄₇O₅₆F₂₉", "other_starts_relaxed_by_dft_lie_higher_by_eV": [0.31], "bonded_neighbours_Å": {"Ga125": "F129 1.74, O103 1.90, O102 1.94, O115 1.96, O113 2.07", "O115": "Ga117 1.78, Ga99 1.89, Ga125 1.96", "O102": "Ga81 1.84, Ga98 1.87, Ga125 1.94", "Ga117": "F131 1.72, F110 1.94, O115 1.78, O90 1.88", "F129": "Ga125 1.74", "F127": "Ga124 1.72", "Ga97": "O112 1.91, O101 1.92, O85 1.93, O105 2.07, O73 2.13, F110 1.94", "Ga124": "F127 1.72, F109 1.87, O114 1.83, O101 1.87"}, "gap_eV": {"r²SCAN+rVV10": 3.19, "HSE06-D3(BJ)": 4.46}, "dipole_e_Å": -0.48, "positions_Å": "Ga97 4.27 13.74 13.60; O102 1.35 11.76 13.66; O115 -0.17 13.72 14.86; Ga117 1.11 14.94 15.05; Ga124 4.48 10.82 15.21; Ga125 -0.06 11.77 14.98; F127 4.19 11.77 16.62; F129 -0.16 11.69 16.72"}, {"state": "GaF(HCOO)₂", "formula": "GaC₂H₂O₄F", "bonded_neighbours_Å": {"Ga1": "F2 1.73, O7 1.97, O5 1.97, O3 2.03, O9 2.04, C8 2.32, C4 2.32"}, "bader_charges_e": {"Ga1": 2.0, "F2": -0.72, "O3": -1.22, "O5": -1.21, "O7": -1.21, "O9": -1.22}, "homo_lumo_gap_eV": {"r²SCAN+rVV10": 6.16, "HSE06-D3(BJ)": 7.54}, "positions_Å": "Ga1 8.39 8.86 8.00; F2 9.02 9.28 6.44; O3 8.33 6.83 8.08; C4 7.08 6.95 8.10; O5 6.57 8.11 8.08; H6 6.43 6.07 8.12; O7 9.56 9.17 9.56; C8 8.96 10.28 9.75; O9 8.03 10.61 8.98; H10 9.27 10.92 10.58"}, {"state": "GaF₃", "formula": "GaF₃", "bonded_neighbours_Å": {"Ga1": "F4 1.72, F2 1.72, F3 1.72"}, "bader_charges_e": {"Ga1": 2.07, "F4": -0.69}}, {"state": "the surface without its Ga atom and 3 F, with its other metal atoms free to change sites", "formula": "Ga₄₇O₅₆F₂₉", "other_starts_relaxed_by_dft_lie_higher_by_eV": [0.27, 0.5], "bonded_neighbours_Å": {"Ga124": "O112 1.88, O114 1.89, O102 1.91, O103 1.95, F127 1.94", "O114": "Ga116 1.81, Ga124 1.89, Ga99 1.94", "O102": "Ga81 1.82, Ga98 1.89, Ga124 1.91", "Ga116": "F130 1.72, F126 1.92, O114 1.81, O90 1.85", "F127": "Ga125 1.87, Ga124 1.94", "Ga97": "O85 1.89, O111 1.89, O101 1.93, O105 2.02, O73 2.20, F126 1.94", "Ga98": "O86 1.87, O112 1.88, O102 1.89, O107 1.96, O74 1.98", "Ga125": "F128 1.86, F127 1.87, F110 1.90, F109 1.90, O103 2.02, O104 2.03"}, "gap_eV": {"r²SCAN+rVV10": 3.37, "HSE06-D3(BJ)": 4.61}, "dipole_e_Å": -0.31}]}, "run_times": ["r²SCAN+rVV10 relaxation in our DFT code, with the learned potential PET-MAD choosing the steps, 14 runs (132 to 142 atoms): 33 to 250 s each on 16 vCPUs (AMD EPYC, Intel Xeon).", "r²SCAN+rVV10 single point in our DFT code, with a search for lower electronic states, 14 runs (132 to 142 atoms): 56 to 211 s each on 16 vCPUs (AMD EPYC, Intel Xeon).", "search for low forms with the learned potential PET-MAD and D3(BJ), 5 runs (132 to 142 atoms): 891 to 3,575 s each on 16 vCPUs (AMD EPYC, Intel Xeon).", "search for low forms with the learned potential PET-MAD and D3(BJ), 3 runs (132 to 136 atoms): 1,759 to 1,982 s each on 32 vCPUs (AMD EPYC, Intel Xeon).", "rev-vdW-DF2 single point in our DFT code, with a search for lower electronic states, 5 runs (132 to 142 atoms): 44 to 75 s each on 16 vCPUs (AMD EPYC).", "RPBE single point in our DFT code, with a search for lower electronic states, 5 runs (132 to 142 atoms): 32 to 141 s each on 16 vCPUs (AMD EPYC, Intel Xeon).", "HSE06-D3(BJ) single point in our DFT code, with a search for lower electronic states, 4 runs (132 to 139 atoms): 14 to 20 s each on one H200.", "ωB97M-V single point in our DFT code, with a search for lower electronic states, 4 runs (132 to 139 atoms): 28 to 46 s each on one H200.", "HSE06-D3(BJ) single point in our DFT code, with a search for lower electronic states (142 atoms): 324 s on 16 vCPUs (AMD EPYC).", "ωB97M-V single point in our DFT code, with a search for lower electronic states (142 atoms): 1,759 s on 16 vCPUs (AMD EPYC).", "search for a molecule's low forms with the learned potential OrbMol-v2, 4 runs (2 to 10 atoms): 11 to 16 s each on 8 vCPUs (AMD EPYC).", "r²SCAN+rVV10 relaxation of a molecule in our DFT code, with the learned potential OrbMol-v2 choosing the steps, 4 runs (2 to 10 atoms): 12 to 23 s each on 16 vCPUs (AMD EPYC).", "r²SCAN+rVV10 single point of a molecule in our DFT code, with a search for lower electronic states, 4 runs (2 to 10 atoms): 29 to 41 s each on 8 vCPUs (AMD EPYC).", "rev-vdW-DF2 single point of a molecule in our DFT code, with a search for lower electronic states, 4 runs (2 to 10 atoms): 18 to 29 s each on 8 vCPUs (AMD EPYC).", "RPBE single point of a molecule in our DFT code, with a search for lower electronic states, 4 runs (2 to 10 atoms): 9 to 18 s each on 8 vCPUs (AMD EPYC).", "HSE06-D3(BJ) single point of a molecule in our DFT code, with a search for lower electronic states, 3 runs (2 to 5 atoms): 19 to 28 s each on 8 vCPUs (AMD EPYC).", "ωB97M-V single point of a molecule in our DFT code, with a search for lower electronic states, 3 runs (2 to 5 atoms): 61 to 72 s each on 8 vCPUs (AMD EPYC).", "HSE06-D3(BJ) single point of a molecule in our DFT code, with a search for lower electronic states (10 atoms): 9 s on one H200.", "ωB97M-V single point of a molecule in our DFT code, with a search for lower electronic states (10 atoms): 17 s on one H200."]}